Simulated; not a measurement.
{"title": "Infrared bands before and after a step. Next cycle's ligand exchange, on α-cristobalite SiO₂(101) with 4.9 single silanols per nm²: first AlMe₃ monomer binds at O–H and loses Me as CH₄; then H₂O replaces the grafted group's Me with OH, releasing CH₄ (twice); and in this step HfCl₄ binds at the grafted group's O–H and loses Cl as HCl", "sort": "next cycle's ligand exchange", "process": "Steps of this sort occur in a precursor's half-cycle of atomic layer deposition. These molecules and this surface are one of many combinations that were calculated for comparison, and need not be a working process.", "equation": "Al–O–H* + HfCl₄ → Al–O–HfCl₃* + HCl", "notation": "A star marks what is bound to the surface. The atoms before a grafted atom count the surface's hydrogens that its ligands have taken, and it may be bonded to more. Me is methyl.", "surface": "α-cristobalite SiO₂(101) with 4.9 single silanols per nm², carrying the product of O–H* + AlMe₃ → O–AlMe₂* + CH₄, and then of O–AlMe₂* + H₂O → O–AlMe(OH)* + CH₄, and then of O–AlMe(OH)* + H₂O → O–Al(OH)₂* + CH₄. Its Al atom is bonded to one O and one OH of the face's own", "molecules": ["AlMe₃, trimethylaluminium (TMA)", "H₂O, water", "HfCl₄, hafnium tetrachloride", "HCl, hydrogen chloride"], "series": [{"series": "on α-cristobalite SiO₂(101) with 4.9 single silanols per nm²: first AlMe₃ monomer binds at O–H and loses Me as CH₄; then H₂O replaces the grafted group's Me with OH, releasing CH₄ (twice); and in this step MCl₄ binds at the grafted group's O–H and loses Cl as HCl", "what_changes": "the central atom M", "here": "Hf"}, {"series": "on α-cristobalite SiO₂(101) with 4.9 single silanols per nm²: first AlMe₃ monomer binds at O–H and loses Me as CH₄; then H₂O replaces the grafted group's Me with OH, releasing CH₄ (twice); and in this step HfL₄ binds at the grafted group's O–H and loses L as HL", "what_changes": "the ligand L", "here": "Cl"}, {"series": "on α-cristobalite SiO₂(101) with 4.9 single silanols per nm², at a grafted M–OH: HfCl₄ binds at O–H and loses Cl as HCl", "what_changes": "the hydroxide or amide that is grafted beneath", "here": "Al(OH)₂"}], "method": {"structures": "The slab was cut from the bulk crystal, with two sheets of tetrahedra. Its lowest layers are held at the bulk's places, and their cut bonds are capped with H. Its top was annealed with the learned potential PET-MAD-S 1.6, and r²SCAN+rVV10 then chose among several forms. The cell has r²SCAN+rVV10's own lattice constants. A learned potential (or in a few steps a rule) proposed the step's product, and r²SCAN+rVV10 in our DFT code relaxed it and the surface before the step. Lower forms may exist. The periodic cell is 12.86 by 12.86 Å at 99°, with about 10 Å of vacuum along z. For this record each method relaxed all but the 40 held atoms again, in that same cell, by our quasi-Newton optimiser on VASP's forces, to 0.015 eV/Å unless a doubt says otherwise.", "dft": "Plane-wave PAW DFT in VASP 6.6.1, with a cutoff of 520 eV, the Γ point alone, Gaussian smearing of 0.01 eV, a dipole correction, and no spin unless a note says so. A value is r²SCAN+rVV10's unless it names another method.", "vibrations": "Each method's force constants are from central differences of its forces, at ±0.03 Å, or ±0.015 Å for an H on C, N, O, F or another H. Only the atoms whose positions are listed move: the added and the reacting groups, some other groups whose bond to H the step stretches, shortens or turns, and some of the atoms that hold them. The others are held in place, and atoms that a translation of the slab relates share their constants.", "bands": "A band gathers nearby modes with one assignment, and gives their summed intensity and their mean wavenumber, weighted by the intensities of r²SCAN+rVV10's modes. Another method's modes, and those with every moving H replaced by D, are matched by overlap, and left out where that is poor. Modes under 300 cm⁻¹ aren't given, nor the slab's own, nor most that are dark because like groups move out of phase. A band's coupling is the kinetic energy that the held neighbours would have as free masses, as a share of its own. It's stated from 4%, where the band is less sure, and the band is left out from 8%, or from 30% for a ligand's own motion. Some that are given still lie among the slab's own phonons, and would mix with them.", "assignments": "Our code makes the assignments, by each bond's share of the potential energy and the bends' kinetic energies. Shares are rough for bends, and for bonds in a ring or a bridge, so a name with a share under half is unsure too. “On” lists a group's bonded neighbours, and a dash says nothing of a bond's order. Symmetric and antisymmetric compare a bridge's bonds to like atoms, and otherwise the like bonds of the atom that is named first. A skeletal bend changes the directions of the named atom's bonds to heavy atoms. Its share is scaled down above 1100 cm⁻¹, where such motion is mostly recoil. A group is called hydrogen-bonded if its H points towards a C, N, O or F within 2.2 Å, and weakly so within 2.6 Å. Those limits are 2.3 and 2.9 Å for a heavier chalcogen or halogen, and 1.8 and 2.05 Å for a hydride. A force constant is the Cartesian one between the bond's two atoms, along the bond, and not a valence one.", "intensities": "An intensity is the usual double-harmonic one, per mole of cells, for only the named directions of the field. The normal one is from the slope of the whole cell's dipole, so it includes the slab's screening, and is that for a field in the vacuum. That slope is found from the forces in fields of ±0.1 V/Å in PBEsol, and otherwise from the displacements. The in-plane one sums both directions, from PBEsol's Born charges by perturbation theory, with no dipole correction. These are rough on so few k-points, and what their sum misses zero by is taken off the slab's own heavy atoms. ", "anharmonicity": "“With anharmonicity” is an estimate for stretches of H, which takes each bond as a Morse oscillator whose exponent is from DFT's forces at ±0.06 Å, with one exponent for all of a carbon's H. It's rough for hydrogen-bonded groups."}, "known_errors": ["Against 27 measured bands of groups on oxides and nitrides, mostly as powders or films, r²SCAN+rVV10's wavenumbers (with anharmonicity for stretches of H, and otherwise harmonic) are a median 1.5% off, or 27 cm⁻¹, with 11 too high. 25 are within 6%, and the worst is 9% off. Of 24 differences of 20 cm⁻¹ or more between like bands, 19 have the right sign, and their median error is 60%. 2 more measured bands couldn't be matched with a calculated one. 1 hadn't finished, and couldn't turn the verdict. That missed our marks, which were a median of 2.5%, nine in ten within 6%, four signs in five, and differences to 50%.", "Intensities weren't checked on surfaces. In 21 measured bands of 8 small gases, r²SCAN+rVV10's are a median 18% off, and lie between 0.7 and 1.6 times the measured ones, which are themselves unsure by 10 to 20%.", "The former's intensities of over 10 km/mol changed by a median of under 1% (at most 87%).", "The former's intensities of over 10 km/mol changed by a median 3% (at most 25%).", "Wavenumbers are unscaled, and are for this one structure at rest, with its periodic images moving in phase. Overtones, Fermi resonances, line widths, temperature, other conformers and sites, and coupling to groups that are held are all left out."], "before_the_step": {"moving_atoms": "AlSi₆H₇O₈", "modes_given": "21 of 66", "bands": [{"assignment": "O–H stretch of OH on Al", "at": "O112 O114", "modes": 2, "harmonic_per_cm": {"r²SCAN+rVV10": 3887, "rev-vdW-DF2": 3761, "PBEsol": 3784}, "range_per_cm": [3880, 3895], "with_anharmonicity_per_cm": 3703, "harmonic_with_D_per_cm": 2831, "bond_Å": {"r²SCAN+rVV10": 0.956, "rev-vdW-DF2": 0.967, "PBEsol": 0.967}, "force_constant_eV_per_Å2": 52.0}, {"assignment": "O–H stretch of weakly hydrogen-bonded OH on Si", "at": "O97 O106 O107", "modes": 3, "harmonic_per_cm": {"r²SCAN+rVV10": 3773, "rev-vdW-DF2": 3634, "PBEsol": 3608}, "range_per_cm": [3757, 3789], "with_anharmonicity_per_cm": 3582, "harmonic_with_D_per_cm": 2749, "bond_Å": {"r²SCAN+rVV10": 0.964, "rev-vdW-DF2": 0.975, "PBEsol": 0.978}, "force_constant_eV_per_Å2": 49.0, "hydrogen_bond": "2.52 Å from H to O"}, {"assignment": "O–H stretch of weakly hydrogen-bonded OH on Si", "at": "O99", "modes": 1, "harmonic_per_cm": {"r²SCAN+rVV10": 3705, "rev-vdW-DF2": 3549, "PBEsol": 3492}, "with_anharmonicity_per_cm": 3509, "harmonic_with_D_per_cm": 2699, "bond_Å": {"r²SCAN+rVV10": 0.968, "rev-vdW-DF2": 0.98, "PBEsol": 0.985}, "force_constant_eV_per_Å2": 47.3, "hydrogen_bond": "2.36 Å from H to O"}, {"assignment": "O–H stretch of weakly hydrogen-bonded OH on Al and Si", "at": "O104", "modes": 1, "harmonic_per_cm": {"r²SCAN+rVV10": 3592, "rev-vdW-DF2": 3426, "PBEsol": 3304}, "with_anharmonicity_per_cm": 3394, "harmonic_with_D_per_cm": 2615, "bond_Å": {"r²SCAN+rVV10": 0.976, "rev-vdW-DF2": 0.989, "PBEsol": 0.997}, "force_constant_eV_per_Å2": 43.8, "hydrogen_bond": "2.33 Å from H to O"}, {"assignment": "bend of OH on Al and Si", "at": "O104", "share_percent": 66, "modes": 1, "harmonic_per_cm": {"r²SCAN+rVV10": 1146, "rev-vdW-DF2": 1142, "PBEsol": 1165}}, {"assignment": "Si–O stretch of O on Al and Si", "at": "O98", "share_percent": 58, "mixed_with": "Al–O stretch of O on Al and Si (20%)", "modes": 1, "harmonic_per_cm": {"r²SCAN+rVV10": 1114, "rev-vdW-DF2": 1080, "PBEsol": 1096}, "harmonic_with_D_per_cm": 1121, "bond_Å": {"r²SCAN+rVV10": 1.589, "rev-vdW-DF2": 1.6, "PBEsol": 1.596}, "force_constant_eV_per_Å2": 32.1}, {"assignment": "Si–O stretch of OH on Si", "at": "O106", "share_percent": 72, "mixed_with": "motion of the slab's own bonds (20%)", "modes": 1, "harmonic_per_cm": {"r²SCAN+rVV10": 985, "rev-vdW-DF2": 957, "PBEsol": 972}, "harmonic_with_D_per_cm": 962, "bond_Å": {"r²SCAN+rVV10": 1.615, "rev-vdW-DF2": 1.628, "PBEsol": 1.623}, "force_constant_eV_per_Å2": 29.0}, {"assignment": "bend of OH on Si", "at": "O99 O107", "share_percent": 43, "mixed_with": "Si–O stretch of OH on Si (36%); motion of the slab's own bonds (21%)", "modes": 2, "harmonic_per_cm": {"r²SCAN+rVV10": 967, "rev-vdW-DF2": 958, "PBEsol": 973}, "range_per_cm": [960, 973]}, {"assignment": "Si–O stretch of OH on Si", "at": "O97 O99 O107", "share_percent": 61, "mixed_with": "bend of OH on Si (19%); motion of the slab's own bonds (19%)", "modes": 3, "harmonic_per_cm": {"r²SCAN+rVV10": 917, "rev-vdW-DF2": 890, "PBEsol": 896}, "range_per_cm": [899, 929], "by_field_per_cm": {"normal": 920, "in_plane": 913}, "harmonic_with_D_per_cm": 885, "bond_Å": {"r²SCAN+rVV10": 1.631, "rev-vdW-DF2": 1.646, "PBEsol": 1.645}, "force_constant_eV_per_Å2": 26.1}, {"assignment": "antisymmetric Al–O stretch of OH on Al", "at": "O112 O114", "share_percent": 61, "modes": 1, "harmonic_per_cm": {"r²SCAN+rVV10": 868, "rev-vdW-DF2": 847, "PBEsol": 853}, "harmonic_with_D_per_cm": 848, "bond_Å": {"r²SCAN+rVV10": 1.723, "rev-vdW-DF2": 1.736, "PBEsol": 1.732}, "force_constant_eV_per_Å2": 20.5}, {"assignment": "bend of OH on Si", "at": "O97 O106", "share_percent": 47, "coupling_percent": 6, "modes": 2, "harmonic_per_cm": {"r²SCAN+rVV10": 849, "rev-vdW-DF2": 830, "PBEsol": 836}, "range_per_cm": [841, 875], "by_field_per_cm": {"normal": 863, "in_plane": 846}}, {"assignment": "Si–O stretch of OH on Al and Si", "at": "O104", "share_percent": 80, "coupling_percent": 5, "modes": 1, "harmonic_per_cm": {"r²SCAN+rVV10": 825, "rev-vdW-DF2": 795, "PBEsol": 809}, "harmonic_with_D_per_cm": 792, "bond_Å": {"r²SCAN+rVV10": 1.69, "rev-vdW-DF2": 1.705, "PBEsol": 1.698}, "force_constant_eV_per_Å2": 17.6}, {"assignment": "bend of OH on Al", "at": "O112", "share_percent": 33, "mixed_with": "symmetric Al–O stretch of OH on Al (23%); skeletal bend at Al on four O (16%)", "coupling_percent": 8, "modes": 1, "harmonic_per_cm": {"r²SCAN+rVV10": 797, "rev-vdW-DF2": 786, "PBEsol": 791}}, {"assignment": "bend of OH on Al", "at": "O114", "share_percent": 51, "mixed_with": "motion of the slab's own bonds (21%)", "coupling_percent": 14, "modes": 1, "harmonic_per_cm": {"r²SCAN+rVV10": 701, "rev-vdW-DF2": 686, "PBEsol": 690}, "normal_intensity_km_per_mol": {"r²SCAN+rVV10": 0.0, "rev-vdW-DF2": 0.8, "PBEsol": 0.1}}], "strongest_left_out_for_their_coupling": ["torsion of OH on Al", "Al–O stretch of OH on Al and Si", "torsion of OH on Si", "symmetric Al–O stretch of OH on Al", "bend of OH on Al and Si", "skeletal bend at Al on four O"], "positions_Å": "Si73 4.87 7.48 11.12; Si74 1.26 10.62 11.11; Si75 8.66 4.31 11.15; Si81 5.03 12.26 11.40; Si83 8.80 9.07 11.54; Si84 12.47 5.89 11.50; O97 4.95 8.36 12.50; O98 1.62 11.24 12.52; O99 8.87 5.01 12.61; H101 5.04 10.63 13.01; H102 9.78 5.06 12.93; O104 4.61 11.49 12.84; O106 8.69 8.39 13.00; O107 12.13 5.16 12.91; H109 8.42 7.47 13.04; H110 12.48 4.27 13.04; Al111 2.88 11.47 13.67; O112 2.63 13.07 14.27; H113 3.16 13.46 14.97; O114 3.32 10.11 14.61; H115 4.31 8.26 13.20; H116 2.75 9.71 15.27"}, "after_the_step": {"moving_atoms": "AlHfSi₆H₆O₈Cl₃", "modes_given": "21 of 75", "bands": [{"assignment": "O–H stretch of OH on Al", "at": "O112", "modes": 1, "harmonic_per_cm": {"r²SCAN+rVV10": 3885, "rev-vdW-DF2": 3760, "PBEsol": 3780}, "with_anharmonicity_per_cm": 3701, "harmonic_with_D_per_cm": 2830, "bond_Å": {"r²SCAN+rVV10": 0.957, "rev-vdW-DF2": 0.967, "PBEsol": 0.967}, "force_constant_eV_per_Å2": 52.0}, {"assignment": "O–H stretch of OH on Si", "at": "O107", "modes": 1, "harmonic_per_cm": {"r²SCAN+rVV10": 3818, "rev-vdW-DF2": 3683, "PBEsol": 3658}, "with_anharmonicity_per_cm": 3632, "harmonic_with_D_per_cm": 2780, "bond_Å": {"r²SCAN+rVV10": 0.962, "rev-vdW-DF2": 0.973, "PBEsol": 0.975}, "force_constant_eV_per_Å2": 49.8}, {"assignment": "O–H stretch of weakly hydrogen-bonded OH on Si", "at": "O99 O106", "modes": 2, "harmonic_per_cm": {"r²SCAN+rVV10": 3765, "rev-vdW-DF2": 3606, "PBEsol": 3544}, "range_per_cm": [3763, 3767], "with_anharmonicity_per_cm": 3572, "harmonic_with_D_per_cm": 2742, "bond_Å": {"r²SCAN+rVV10": 0.964, "rev-vdW-DF2": 0.977, "PBEsol": 0.981}, "force_constant_eV_per_Å2": 48.5, "hydrogen_bond": "2.50 Å from H to Cl or O"}, {"assignment": "O–H stretch of weakly hydrogen-bonded OH on Hf and Si", "at": "O97", "modes": 1, "harmonic_per_cm": {"r²SCAN+rVV10": 3493, "rev-vdW-DF2": 3283, "PBEsol": 3199}, "with_anharmonicity_per_cm": 3282, "harmonic_with_D_per_cm": 2543, "bond_Å": {"r²SCAN+rVV10": 0.98, "rev-vdW-DF2": 0.996, "PBEsol": 1.002}, "force_constant_eV_per_Å2": 41.6, "hydrogen_bond": "2.36 Å from H to O"}, {"assignment": "O–H stretch of hydrogen-bonded OH on Al and Si", "at": "O104", "modes": 1, "harmonic_per_cm": {"r²SCAN+rVV10": 3128, "rev-vdW-DF2": 2975, "PBEsol": 2865}, "with_anharmonicity_per_cm": 2841, "harmonic_with_D_per_cm": 2283, "bond_Å": {"r²SCAN+rVV10": 0.996, "rev-vdW-DF2": 1.011, "PBEsol": 1.019}, "force_constant_eV_per_Å2": 33.8, "hydrogen_bond": "2.05 Å from H to Cl"}, {"assignment": "bend of OH on Al and Si", "at": "O104", "modes": 1, "harmonic_per_cm": {"r²SCAN+rVV10": 1213, "rev-vdW-DF2": 1192}, "harmonic_with_D_per_cm": 927}, {"assignment": "bend of OH on Hf and Si", "at": "O97", "modes": 1, "harmonic_per_cm": {"r²SCAN+rVV10": 1171, "rev-vdW-DF2": 1174}, "harmonic_with_D_per_cm": 886}, {"assignment": "Si–O stretch of O on Al and Si", "at": "O98", "share_percent": 71, "mixed_with": "Al–O stretch of O on Al and Si (27%)", "modes": 1, "harmonic_per_cm": {"r²SCAN+rVV10": 1131, "rev-vdW-DF2": 1093, "PBEsol": 1110}, "harmonic_with_D_per_cm": 1132, "bond_Å": {"r²SCAN+rVV10": 1.588, "rev-vdW-DF2": 1.599, "PBEsol": 1.595}, "force_constant_eV_per_Å2": 32.2}, {"assignment": "Si–O stretch of OH on Si", "at": "O99 O106 O107", "share_percent": 75, "mixed_with": "motion of the slab's own bonds (18%)", "modes": 3, "harmonic_per_cm": {"r²SCAN+rVV10": 969, "rev-vdW-DF2": 939, "PBEsol": 954}, "range_per_cm": [961, 985], "by_field_per_cm": {"normal": 975, "in_plane": 966}, "harmonic_with_D_per_cm": 948, "bond_Å": {"r²SCAN+rVV10": 1.618, "rev-vdW-DF2": 1.635, "PBEsol": 1.632}, "force_constant_eV_per_Å2": 28.3}, {"assignment": "bend of OH on Si", "at": "O99 O106 O107", "share_percent": 68, "mixed_with": "Si–O stretch of OH on Si (16%)", "modes": 3, "harmonic_per_cm": {"r²SCAN+rVV10": 878, "rev-vdW-DF2": 869, "PBEsol": 882}, "range_per_cm": [863, 885], "by_field_per_cm": {"normal": 882, "in_plane": 876}}, {"assignment": "Si–O stretch of OH on Al and Si", "at": "O104", "modes": 1, "harmonic_per_cm": {"r²SCAN+rVV10": 847, "rev-vdW-DF2": 819, "PBEsol": 834}, "harmonic_with_D_per_cm": 815, "bond_Å": {"r²SCAN+rVV10": 1.677, "rev-vdW-DF2": 1.689, "PBEsol": 1.683}, "force_constant_eV_per_Å2": 18.3}, {"assignment": "Al–O stretch of OH on Al", "at": "O112", "share_percent": 59, "coupling_percent": 7, "modes": 1, "harmonic_per_cm": {"r²SCAN+rVV10": 821, "rev-vdW-DF2": 796, "PBEsol": 798}, "harmonic_with_D_per_cm": 802, "bond_Å": {"r²SCAN+rVV10": 1.719, "rev-vdW-DF2": 1.734, "PBEsol": 1.733}, "force_constant_eV_per_Å2": 20.8}, {"assignment": "Hf–Cl stretch of Cl on Hf", "at": "Cl120 Cl121", "share_percent": 57, "mixed_with": "motion of the slab's own bonds (16%)", "coupling_percent": 29, "modes": 3, "harmonic_per_cm": {"r²SCAN+rVV10": 362, "rev-vdW-DF2": 352, "PBEsol": 363}, "range_per_cm": [353, 384], "by_field_per_cm": {"normal": 380, "in_plane": 357}, "harmonic_with_D_per_cm": 365, "bond_Å": {"r²SCAN+rVV10": 2.343, "rev-vdW-DF2": 2.35, "PBEsol": 2.332}, "force_constant_eV_per_Å2": 13.3}], "strongest_left_out_for_their_coupling": ["bend of OH on Al", "Si–O stretch of OH on Hf and Si", "torsion of OH on Si", "skeletal bend at Al on four O", "skeletal bend at Hf on three Cl and two O", "Al–O stretch of OH on Al and Si"]}, "difference_spectrum": {"about": "r²SCAN+rVV10's harmonic spectrum of the moving groups alone, after the step less before, for a field along the normal, with Gaussian lines 20 cm⁻¹ wide at half height. These are its largest peaks above 1050 cm⁻¹ that come from the bands given, each as the km/mol of one line of the same height. A band that only shifts makes a loss beside a gain, though one of the two can be too low or too weak to be listed. Gases aren't included. Nor are any groups that were held, whose intensities can change by as much or more, as an adsorbate screens or turns them.", "peaks": [{"per_cm": 3899, "mostly": "O–H stretch of OH on Al"}, {"per_cm": 3874, "mostly": "O–H stretch of OH on Al"}, {"per_cm": 3818, "mostly": "O–H stretch of OH on Si"}, {"per_cm": 3778, "mostly": "O–H stretch of weakly hydrogen-bonded OH on Si"}, {"per_cm": 3760, "mostly": "O–H stretch of weakly hydrogen-bonded OH on Si"}, {"per_cm": 3705, "mostly": "O–H stretch of weakly hydrogen-bonded OH on Si"}, {"per_cm": 3128, "mostly": "O–H stretch of hydrogen-bonded OH on Al and Si"}, {"per_cm": 1213, "mostly": "bend of OH on Al and Si"}, {"per_cm": 1171, "mostly": "bend of OH on Hf and Si"}, {"per_cm": 1147, "mostly": "bend of OH on Al and Si"}, {"per_cm": 1128, "mostly": "Si–O stretch of O on Al and Si"}, {"per_cm": 1111, "mostly": "Si–O stretch of O on Al and Si"}], "held_groups": "By PBEsol's forces in fields of ±0.1 V/Å, and with each bond as a local mode, the held bonds' stretches' summed normal intensity goes from 295 to 327 km/mol for 2 O–H."}, "run_times": ["r²SCAN+rVV10 relaxation in VASP, after a rough warm-up in PBEsol, 2 runs (116 to 119 atoms): 1,113 to 1,543 s each on 32 vCPUs (AMD EPYC, Intel Xeon).", "r²SCAN+rVV10 force constants and dipole derivatives by finite differences in VASP, after a rough warm-up in PBEsol, 23 runs (116 to 119 atoms): 1,249 to 15,011 s each on 32 vCPUs (AMD EPYC, Intel Xeon).", "rev-vdW-DF2 relaxation in VASP, after a rough warm-up in PBEsol, 2 runs (116 to 119 atoms): 1,505 to 3,541 s each on 16 vCPUs (AMD EPYC, Intel Xeon).", "rev-vdW-DF2 force constants and dipole derivatives by finite differences in VASP, after a rough warm-up in PBEsol, 20 runs (116 to 119 atoms): 1,021 to 7,263 s each on 16 vCPUs (AMD EPYC, Intel Xeon).", "PBEsol relaxation in VASP, after a rough warm-up in PBEsol, 2 runs (116 to 119 atoms): 1,278 to 2,476 s each on 16 vCPUs (AMD EPYC).", "PBEsol force constants and dipole derivatives by finite differences in VASP, after a rough warm-up in PBEsol, 20 runs (116 to 119 atoms): 427 to 4,578 s each on 16 vCPUs (AMD EPYC, Intel Xeon).", "PBEsol Born charges by perturbation theory in VASP, after a rough warm-up in PBEsol, 2 runs (116 to 119 atoms): 2,988 to 10,149 s each on 16 vCPUs (AMD EPYC).", "PBEsol forces in two fields along the normal in VASP, after a rough warm-up in PBEsol, 2 runs (116 to 119 atoms): 384 to 501 s each on 16 vCPUs (AMD EPYC)."]}